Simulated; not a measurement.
{"formula": "Bi2CuSbO6", "space_group": "P2_1/c", "property": "point defect", "of": {"defect": "Sn on Bi's site"}, "method": {"name": "DD-RSH-CAM supercell at one k-point, with the atoms held where r²SCAN left them after a search in PBEsol, and corrected for its size", "program": "Our DFT code for the hybrid's energies, with VASP 6.6.1 for the search and the defect's orbitals, our DFT code for the band gap and the permittivities, and pydefect 0.10.1 for the correction", "known_error": "Seventeen donors' levels were 0.19 eV from measured ones on average, but the six deeper than 0.1 eV were 0.4 off and the worst 1.7. Those checks against measurement, and any on this hybrid's levels in the notes, took its energies from VASP, and weren't repeated with our DFT code's, which are used here."}, "notes": ["Charges from +3 to −1 were calculated, in a supercell of 80 atoms whose images lie 11.1 Å apart. There, at one mean-value k-point, away from Γ, VASP relaxed 14 defect structures with PBEsol, and then, with r²SCAN, the best at each charge that the defect held. A relaxation stops, often at its first step in the second functional, once it is predicted to gain under 4 meV more in the first or 8 meV in the second, and that gain is counted. One that runs out of steps may have up to 50 meV left. The size correction (after Kumagai and Oba) uses a static permittivity of 26 to 196 by axis.", "Only the nearest neighbours are listed, so longer bonds may be left out.", "The remaining notes are on the crystal's structure and ground state.", "r²SCAN binds monovalent Cu in oxides too weakly against divalent Cu and the metal, by about 0.1 eV for each Cu atom in our test against measurement. So it makes Cu₂O unstable against CuO and Cu, though the real one is stable.", "r²SCAN puts Cu's and Ag's filled d levels too high, so such a compound's gap is typically 0.8 to 1.5 eV too narrow, and can close.", "With spin–orbit coupling a gap in r²SCAN is usually too narrow, so it needn't be nearer the real one than the gap without."], "structure": {"cell": {"a": 5.828, "b": 6.482, "c": 9.003, "beta": 126.53}, "sites": [["Bi", "4e", 0.257, 0.0576, 0.756], ["Cu", "2a", 0, 0, 0], ["Sb", "2d", 0.5, 0, 0.5], ["O", "4e", 0.1549, 0.1194, 0.4582], ["O", "4e", 0.3316, 0.7179, 0.4405], ["O", "4e", 0.362, 0.0478, 0.2347]], "relaxed_in": "r²SCAN", "starting_structure": "a calculated one from the Alexandria database"}, "values": {"host_band_gap_eV": 3.81, "stable_charges": [1, -1], "transition_levels": [{"charges": "+1/-1", "above_valence_band_eV": 2.28, "below_conduction_band_eV": 1.53}]}, "ground_state": {"method": "r²SCAN", "program": "our DFT code", "energy_above_hull_meV_per_atom": 99, "magnetic_order": "none"}, "notes_on_the_results": {"notes": ["VASP then ran DD-RSH-CAM on three of the defect's structures and on the perfect cell, with the atoms held. Those are the states that were stable in r²SCAN or might become so, and the hybrid hasn't tested any other charge. The valence-band top is the perfect cell's highest level, moved by r²SCAN's step from its k-point to the true top, and the gap of 3.8 eV is DD-RSH-CAM's by our DFT code. These values leave out spin–orbit coupling, which narrows the ground state's gap by 0.37 eV. DD-RSH-CAM's share of exact exchange falls from 100% at short range to 16% at long range, which is the inverse of the crystal's electronic permittivity, and is half way between at 0.4 Å. In our tests DD-RSH-CAM gives Cu₂O its measured gap, but makes those of CuCl, CuBr and CuI 0.5 to 0.8 eV too wide. Our DFT code then ran each of VASP's DD-RSH-CAM supercells again, with its own PAW files, starting from VASP's spins, and sought no other spin. The hybrid's energies and forces, the potentials for its size corrections and the perfect cell's levels are all our DFT code's. VASP's runs give only the shapes and heights of the defect's orbitals, which decide whether a state counts, and the atoms' shares of the spin.", "As the Fermi level rises through the gap, the defect's charge goes from +1 to −1. (+1/−1) lies 2.28 eV above the valence-band top and 1.53 eV below the conduction-band bottom. It takes more than one electron at once (negative U), and there the charge 0 lies 0.53 eV higher.", "Counting from the valence-band top, the study from r²SCAN's energies, in HSE06's gap of 2.9 eV, has (+1/−1) at 1.47 eV. That puts (+1/−1) 1.41 eV below HSE06's conduction-band bottom. That study's figures are by VASP.", "At a charge of −1, it has 4 O at 2.20 to 2.53 Å, where Bi had 6 O at 2.28 to 2.66 Å (of which 2 O are now 2.90 to 2.93 Å away). At a charge of +1, it has 6 O at 2.06 to 2.32 Å, where Bi had 6 O at 2.28 to 2.66 Å, and lies 0.3 Å off the site."]}, "run_times": {"this_property": ["Our DFT code, r²SCAN DFPT permittivity and Born charges with their ground state (20 atoms, 54 k-points, further k-points of its own for the field's response): 41 s on 16 vCPUs (Intel Xeon).", "Our DFT code, RPA@r²SCAN dielectric matrix at one q-point with its ground state (20 atoms, 2 k-points, 1,140 empty bands, 150 eV screening cutoff): 26 s on 16 vCPUs (AMD EPYC).", "Our DFT code, DD-RSH-CAM single point (20 atoms, 36 k-points): 70 s on 16 vCPUs (AMD EPYC).", "Our DFT code, DD-RSH-CAM's screened stand-in single point with band energies (20 atoms, 36 k-points, bands at 4 k-points): 2.7 min on 16 vCPUs (Intel Xeon).", "Our DFT code, r²SCAN single point (20 atoms, 36 k-points): 15 s on 4 vCPUs (AMD EPYC).", "Our DFT code, HSE06 single point with band energies (20 atoms, 36 k-points, bands at 4 k-points): 81 s on 16 vCPUs (AMD EPYC).", "Our DFT code, r²SCAN single point with band energies (20 atoms, 80 k-points, bands at 4 k-points): 35 s on 4 vCPUs (Intel Xeon).", "Our DFT code, r²SCAN DFPT Γ-point phonons, permittivity and Born charges with their ground state (20 atoms, 54 k-points, further k-points of its own for the field's response): 2.1 min on 16 vCPUs (Intel Xeon).", "Our DFT code, r²SCAN DFPT Γ-point phonons with their ground state (20 atoms, 224 k-points): 2.3 min on 16 vCPUs (AMD EPYC).", "pydefect, finite-size charge corrections, 17 runs: 2 to 4 s each on 4 vCPUs, summing to 50 s.", "Our DFT code, DD-RSH-CAM single point of a supercell, 4 runs (80 atoms, 1 k-point): from 3.7 min to 21 min (spin-polarised) on 4 vCPUs (Intel Xeon), summing to 34 min.", "Its runs, timed or not, include those on the perfect crystal, and the semilocal search for the defect's structures."]}}